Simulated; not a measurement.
{"formula": "NaCuPuCl6", "space_group": "P-31c", "property": "relaxed structure and formation energy", "method": {"name": "r²SCAN+U+rVV10 (U = 3 eV on Cu)", "program": "dft", "known_error": "On oxides, oxysalts and halides of mono- and divalent Cu in our tests, each left out of the fit of its elements' energies, it missed measured formation enthalpies by 0.02 eV per atom on average."}, "notes": ["A learned potential took the relaxation's first steps, and DFT finished it. No distortion of lower symmetry was looked for, except any that an order of spins or orbitals brings, so the crystal may be unstable against one.", "The values with spin–orbit coupling rest on a further run, with no atom moved and the spins started along c. All the others leave it out. With Pa to Cm we haven't tested the coupling's effect on the formation energy against measurement, and it can differ much between functionals and between programs.", "The hull is built from a list of measured and predicted phases of these elements, in the same method. Most of those were relaxed by a learned potential and then loosely by DFT, which in a few left the potential's cell as it was.", "The energies of the metals with a U, and of O₂, F₂ and Cl₂, each have a shift that is fitted to measured formation enthalpies.", "The density takes Pu's mass number as 244.", "Our list of phases has no other structure of this formula, so none was compared.", "A partly filled 5f shell has several states in r²SCAN, and a calculation can end in one that is up to 0.1 eV per atom above the lowest, with another gap and another ranking of the magnetic orders.", "The moments on plutonium are the spins alone, without the orbital moment, which opposes the spin and is usually as large or larger. The real moments on plutonium, and their order, may be quite different, or they may vanish.", "Plutonium has no stable isotope, so this crystal is radioactive.", "r²SCAN+U+rVV10 can choose the wrong magnetic order, or give one to a crystal that really has none."], "caution": "Some of these results are doubtful; see the notes after them.", "values": {"formation_energy_eV_per_atom": -1.754, "energy_above_hull_meV_per_atom": 43, "band_gap_eV": 0.23, "gap_is_direct": true, "least_direct_gap_eV": 0.23, "density_g_per_cm3": 4.06, "volume_Å3_per_atom": 24.68, "magnetic_order": "ferromagnetic", "kind_of_order_is_decided_in_this_method": false, "net_moment_μB_per_formula_unit": 4.0, "formation_energy_with_spin_orbit_eV_per_atom": -1.763, "band_gap_with_spin_orbit_eV": 0.26, "dimensions_of_bonding": 3, "is_polar": false, "nearest_neighbours_Å": {"Cu–Cl": 2.53, "Pu–Cl": 2.62, "Na–Cl": 2.76}, "neighbours": {"Na": "6 Cl at 2.76 Å [NaCl₆ octahedron]", "Cu": "6 Cl at 2.53 Å [CuCl₆ octahedron]", "Pu": "6 Cl at 2.62 Å [PuCl₆ octahedron, angles 85 to 92°]", "Cl": "1 Cu at 2.53 Å, 1 Pu at 2.62 Å and 1 Na at 2.76 Å"}, "shortest_distances_of_other_pairs_Å": {"Cu–Pu": 3.73}, "lowest_mixture_of_other_formulas": [{"formula": "PuCl3", "space_group": "P6_3/m", "share_of_atoms": 0.444, "formation_energy_eV_per_atom": -2.43, "structure_is_from": "the Materials Project"}, {"formula": "CuCl2", "space_group": "C2/m", "share_of_atoms": 0.333, "formation_energy_eV_per_atom": -0.754, "structure_is_from": "the Materials Project"}, {"formula": "NaCl", "space_group": "Fm-3m", "share_of_atoms": 0.222, "formation_energy_eV_per_atom": -2.091, "structure_is_from": "the Materials Project"}], "energy_above_that_mixture_meV_per_atom": 43}, "structure": {"cell": {"a": 6.469, "c": 12.257}, "sites": [["Na", "2b", 0, 0, 0], ["Cu", "2c", "1/3", "2/3", 0.25], ["Pu", "2d", "2/3", "1/3", 0.25], ["Cl", "12i", 0.011, 0.3548, 0.1299]], "relaxed_in": "r²SCAN+U+rVV10 (U = 3 eV on Cu)", "before_relaxation": {"source": "a calculated one from the Alexandria database", "space_group": "P-31c", "cell": {"a": 6.571, "c": 12.716}, "sites": [["Na", "2b", 0, 0, 0], ["Cu", "2c", "1/3", "2/3", 0.25], ["Pu", "2d", "2/3", "1/3", 0.25], ["Cl", "12i", 0.0137, 0.3595, 0.1344]]}}, "notes_on_the_results": {"notes": ["Through its 6 Cl, Na shares corners with 6 Cu and 6 Pu. Through its 6 Cl, Cu shares edges with 3 Pu, and corners with 6 Na. Through its 6 Cl, Pu shares edges with 3 Cu, and corners with 6 Na.", "The formation energy is relative to bcc Na, Cu's fitted energy, distorted δ-Pu (not its usual form, antiferromagnetic in r²SCAN+rVV10, unlike the real metal) and Cl₂'s fitted energy.", "The magnetic order is undecided, since the lowest states are too close to rank with confidence.", "A distortion to a lower symmetry strains the crystal by up to 1.2% and shifts atoms by up to 0.03 Å, which is averaged out in the structure that is given.", "Occupations of the d shells' natural orbitals, out of 1 for each spin, with U = 3 eV on Cu: Cu, majority 1.00, 0.99 × 4 and minority 0.99 × 3, 0.96, 0.95.", "The band gap is direct, at a point near k = (0.15, 0.14, 0.42). Both edges of the gap belong to the majority spin. The valence bands are as high at Γ, to within 0.01 eV. The conduction bands are as low at L, to within 0.01 eV. r²SCAN puts the filled 5f levels of plutonium too high and the empty ones too low, so the real gap may be much wider than r²SCAN's, as it was by 1.5 to 2 eV in our tests of three dioxides. Here k is in the reciprocal axes of the conventional cell.", "Spin–orbit coupling changes the gap by at most a third, and on average narrows the direct gaps by under a third of the least one, so the bands are taken not to be inverted by it."]}, "run_times": {"relaxation_and_ground_state": ["The learned potential PET-OMat, first guess at the structure, which DFT may not use (18 atoms): 9 s on 4 vCPUs (Intel Xeon).", "r²SCAN+U+rVV10 single point (18 atoms, 32 k-points, spin-polarised): 4.1 min on 4 vCPUs (Intel Xeon).", "r²SCAN+U+rVV10 single point, 13 runs (spin-polarised): from 36 s (18 atoms, 4×4×4 k-mesh, light settings) to 8.7 min (36 atoms, 54 k-points) on 16 vCPUs, summing to 39 min.", "r²SCAN+U+rVV10 relaxation, 5 runs (spin-polarised): from 1.9 min (18 atoms, 48 k-points, 6 steps) to 27 min (36 atoms, 54 k-points, 4 steps) on 16 vCPUs (Intel Xeon), summing to 62 min.", "r²SCAN+U+rVV10 single point with band energies, 3 runs (18 atoms, spin-polarised): from 3.0 min (32 k-points, bands at 21 k-points) to 4.5 min (108 k-points, bands at 78 k-points) on 16 vCPUs (Intel Xeon), summing to 11 min.", "r²SCAN+U+rVV10+SOC single point with band energies, 2 runs (18 atoms, 32 k-points): 35 min (bands at 21 k-points) and 67 min (with a search for the band edges over many further k-points) on 16 vCPUs (Intel Xeon).", "Together these used 57 vCPU-hours."]}}